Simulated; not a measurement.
{"material": "amorphous SiO₂/largely crystalline HfO₂ with an oxide layer of 50% Be and 50% Ge", "family": "dipole layers between amorphous silica and largely crystalline hafnia", "design": {"dopant": "Be", "codopant": "Ge", "share": 50}, "added_cations_1e14_per_cm2": {"Be": 3.63, "Ge": 3.63}, "method": "Learned potentials made this structure. NEP89 quenched the two films, and PET-MAD relaxed them, and then, with every mass set to 25 u, melted the middle of the stack at 5000 K, held it at 3200 K for 4.5 ps, cooled it to 1400 K in 9 ps and then to 100 K, and relaxed it. r²SCAN in our DFT code at 500 eV (PAW, Γ point, dipole correction) then relaxed it for up to 12 steps, towards 0.12 eV/Å. Atoms tagged 0 stayed where the potentials put them, and those tagged 2 moved as one body. The undoped stacks' and crystalline oxides' values were calculated beforehand in our DFT code, with the same PAW files. A threshold shift is the vacuum step of a blank, which is the same stack with a layer of HfO₂, less this stack's.", "check_against_measurements": {"summary": "This method missed its check against measured shifts twice. At first, against the stack with no layer, only three of La, Al, Y, Mg and Sc had the right sign, where four were asked. The blank was brought in after that, and Ti, Ta, Sr and three lanthanides were tried, the last with Y standing in for them in the melt. Differences between layers were then 0.32 V off (root mean square), where 0.25 was allowed and predicting no change gives 0.44. Against the blank, ten of the 11 shifts were too negative, and two of the three measured as positive weren't reproduced. The most negative shift was about twice the largest reported for it, and for the four new elements with negative measured shifts, differences were no better than predicting none. So the check supports a large change's direction, and not its size. Most measured doses are unknown, and two values are inferred from abstracts. The other elements, and the gap, thickness and energy, are unchecked.", "properties": {"threshold shift": {"bar": "missed, with differences between layers 0.32 V off, where 0.25 was allowed and predicting no change gives 0.44, and two of three measured positive shifts not reproduced", "least_change_taken_as_resolved": "0.75 V"}}}, "limits": "There is no silicon channel, gate metal or fixed charge, and the layer was put at the interface by hand. The potentials have no explicit long-range electrostatics. PET-MAD's energies favour large dipoles more than r²SCAN's do, so it probably exaggerates differences between layers. The slab's free faces can set its gap. The melt's height is fixed by an assumed volume for each oxide, which the added thickness mostly repeats.", "zero_of_the_shifts": "The blank only adds HfO₂ to HfO₂, which should shift nothing, yet its vacuum step lies 0.26 ± 0.05 V from that of the stack with no layer, for an unknown cause. So the zero of these shifts is unsure by about that much, and those from the blank were mostly more negative than the measured ones.", "cells": 126, "threshold_shift_V": {"mean": 0.158, "standard_error": 0.072}, "added_thickness_angstrom": {"mean": 1.918, "standard_error": 0.023}, "slab_gap_r2SCAN_plus_HSE06_opening_eV": {"mean": 4.933, "standard_error": 0.053}, "energy_per_cation_from_crystalline_oxide_eV": {"mean": 0.393, "standard_error": 0.03}, "single_cells_shifts_V": [0.57, -0.72, -0.69, -0.18, 0.95, 1.07, 1.06, 0.2, -0.43, 0.61, -1.12, -0.12, 0.21, -0.49, 0.49, 0.32, 0.15, -0.29, 1.17, 1.38, 0.23, 0.76, 0.65, 1.38, 0.42, -0.59, -0.54, -0.48, 0.38, 1.06, 0.16, -0.26, 1.24, -0.67, -1.02, 1.01, 0.1, 1.0, -0.57, 0.71, 0.63, -1.17, -0.1, -1.29, 0.61, 1.0, 0.48, 0.19, -0.12, -0.48, -0.89, 0.62, 1.04, 1.07, 0.7, 0.06, -0.72, 1.7, -1.27, -0.32, -1.5, -0.11, -0.11, -0.26, -0.51, -0.65, -0.29, 0.18, 0.62, 0.51, 1.77, 3.03, 2.92, 0.53, -0.16, 0.91, -1.75, -0.14, -0.24, -1.13, 1.45, -1.11, 0.06, 0.64, 0.17, -0.06, -0.09, 0.64, -0.28, -0.38, -0.51, 0.36, 1.36, -0.84, -0.96, -0.42, -0.02, -0.0, 0.34, -0.27, -0.36, 0.45, 0.6, 0.3, 1.51, 0.9, 0.1, 1.02, 0.09, -0.1, -0.03, -0.37, -0.76, 0.84, 0.21, -0.7, 0.25, 0.68, 1.14, -0.4, 0.8, 0.27, -0.31, -0.36, -0.12, -0.23], "report": "Means over 126 cells, each ± its standard error. Learned potentials melted, quenched and relaxed them, and r²SCAN relaxed their middles further.\nLeft out: 2 because the gap was under 0.2 eV.\nThreshold shift from the blank: +0.16 ± 0.07 V. Single cells scatter by 0.81 V, with quartiles of −0.36, +0.10 and +0.64 V.\nThat is a dipole of +0.06 ± 0.03 D for each added cation, counted positive where the hafnia's side is positive.\nFrom the stack with no layer, the shift would be +0.42 ± 0.07 V. The check against measurements didn't settle which zero is better.\nFormal ionic charges on the same atoms, with no electronic screening, would give +0.17 ± 0.26 V from the blank.\nIn 4 of the cells, HSE06 at fixed atoms moves the shift by −0.03 ± 0.01 V. That isn't included.\nNo measured shift was compared for Be.\nNo measured shift was compared for Ge.\nBe: effective coordination number 3.2, with Be–O bonds of 1.57 Å. Of its oxygens, 39% also bind Si and 60% Hf. Its depths have a standard deviation of 2.1 Å.\nGe: effective coordination number 4.1, with Ge–O bonds of 1.77 Å. Of its oxygens, 30% also bind Si and 58% Hf. Its depths have a standard deviation of 1.7 Å.\nAgainst the stack with no layer, Si–O–Si bridges change by −2.0 ± 0.2 a cell, and oxygens on just one Si by +4.1 ± 0.5. Against the blank, whose HfO₂ itself opens about two bridges, they change by +0.0 ± 0.2 and −0.1 ± 0.4.\nThickness added to the stack with no layer: +1.92 ± 0.02 Å. The melt was held 1.80 Å taller, by an assumed 24.8 Å³ for each added cation with its oxygen, so this thickness mostly repeats an input.\nGap of the whole slab: 4.93 ± 0.05 eV, against 5.09 in the blank. It is r²SCAN's mean of 3.82 eV, plus the 1.11 eV that HSE06 adds in 4 of the cells.\nIn r²SCAN the highest filled state lies 94% on O, with 23% in the two unmelted outer layers. In r²SCAN the lowest empty state lies 48% on O, 37% on Hf, 12% on Ge, with 41% in the two unmelted outer layers. A state's shares are as our DFT code divides it among the atoms, and another division would give other shares.\nEnergy to take in a cation from BeO (space group 186, relaxed in r²SCAN in VASP) and GeO₂ (space group 136, relaxed in r²SCAN in VASP): +0.39 ± 0.03 eV. It includes what the fast quench leaves in the glass.\nr²SCAN's root mean square force on the melted atoms was 0.17 eV/Å before it relaxed them. The largest force left in a cell has a median of 0.10 eV/Å, and is at most 2.97.", "run_times": ["melt and quench of 2 cells with the learned potential PET-MAD, 64 runs (164 atoms): 3,076 to 6,267 s each on 4 vCPUs (AMD EPYC).", "r²SCAN relaxation in our DFT code, 128 runs (164 atoms): 103 to 547 s each on 16 vCPUs (AMD EPYC, Intel Xeon).", "HSE06 single point in our DFT code, 4 runs (164 atoms): 415 to 1,285 s each on 16 vCPUs (AMD EPYC, Intel Xeon)."]}